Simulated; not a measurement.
{"formula": "TiTaAu", "space_group": "P4/nmm", "property": "optical response and colour of a metal", "method": {"name": "r²SCAN", "program": "dft", "known_error": "In our tests on 21 metals, its reflectance near 633 nm missed the measured one by 4 percentage points in the median, but by 19 to 28 in copper, TiN and AuAl₂, and in an earlier test by 38 in VN."}, "notes": ["The spectrum is that of independent particles, without local fields or spin–orbit coupling. The free electrons' damping isn't calculated, but taken as 0.1 eV. The transitions between bands are smeared by 0.1 eV, and their lifetimes, which would smooth peaks and dips, are left out.", "A reflectance is a flat surface's at normal incidence, and the colour is that of its mirror reflection in daylight. They and ε are means over polarisations. The film is free-standing and has that mean ε, and the sunlight is AM1.5G. The sphere is far smaller than the wavelength, and a value for a range is a mean over photon energy. The dip is the lowest clear local minimum from 390 to 750 nm, and its place is only rough.", "r²SCAN puts the filled d bands of Au too high, so any transitions from them begin too low, in a true metal by some tenths of an eV.", "The lowest plasmon is taken as the first energy at which ε₁ rises through zero with an ε₂ under 2, or under 5 if that zero is sharp. The strongest peak of energy loss can lie far higher. Over 8 eV ε₁ often grazes zero, so the plasmon can be many eV wide, and another zero could have counted. Its energy hasn't been tested against measurement."], "values": {"unscreened_plasma_energy_of_free_electrons_eV": 4.44, "least_unscreened_plasma_energy_over_polarisations_eV": 3.42, "polarisation_of_plasmon_and_onset": "across c", "lowest_plasmon_eV": 14.38, "interband_onset_eV": null, "reflectance_percent": {"450 nm": 54, "550 nm": 56, "633 nm": 55, "650 nm": 54}, "permittivity_at_633_nm": {"ε1": 8.2, "ε2": 28}, "dip_in_reflectance": {"wavelength_nm": 700, "reflectance_percent": 52}, "interband_ε2": {"0.5 eV": 39, "0.75 eV": 27, "1 eV": 25, "1.25 eV": 28, "1.5 eV": 26, "2 eV": 28, "3 eV": 15, "5 eV": 11}, "colour_CIELAB": {"L*": 80, "a*": -1, "b*": 2, "C*": 2}, "sunlight_absorbed_by_an_opaque_piece_percent": 43, "daylight_through_a_10_nm_film_percent": 17, "width_of_hyperbolic_range_eV": 0.0, "absorption_of_a_small_sphere_in_water_um2_per_um3": {"400 to 700 nm": 12, "700 to 1350 nm": 4.8}, "mean_interband_ε2_from_800_to_2500_nm": 28}, "structure": {"origin_choice": 2, "cell": {"a": 3.347, "c": 9.229}, "sites": [["Ti", "2c", 0.25, 0.25, 0.2409], ["Ta", "2c", 0.25, 0.25, 0.5809], ["Au", "2c", 0.25, 0.25, 0.9094]], "relaxed_in": "r²SCAN", "starting_structure": "a guess, made by putting other elements into a known structure and scaling its cell"}, "ground_state": {"method": "r²SCAN", "program": "dft", "energy_above_hull_meV_per_atom": 17, "magnetic_order": "none"}, "notes_on_the_results": {"notes": ["The free electrons' plasma energy is 4.44 eV (4.9 across c and 3.4 along c). The plasmon is given for light polarised across c, where the crystal conducts best. That polarisation's ε₁ first rises through zero at 1.05 eV, but with an ε₂ of 26 that is too damped to count as a plasmon. The lowest zero that is sharp, or has little loss, is the plasmon at 14.38 eV.", "For light polarised across c, the ε₂ of the transitions between bands is already over 1 at 0.3 eV, the lowest energy that is looked at, so no onset is given. A clear window, in which it stays under 1 just above the plasmon, is looked for only where the plasmon lies under 5 eV.", "At 633 nm, depending on the polarisation, it reflects 54% across c and 58% along c, a contrast of 4 points.", "The absorption of a small sphere of it in water has no strong, clear peak between 0.5 and 5 eV, but rises to 47 μm² per μm³ by 5 eV. The sphere's plasmon needs ε₁ near −3.5 and a small ε₂.", "From 2.79 eV to 3.18 eV, ε₁ is negative for one polarisation and positive for another, and that is the widest of several such stretches. But to count as hyperbolic it has to be larger in size than ε₂ in both, and no such range is 0.05 eV wide. Within that stretch it comes nearest at 2.96 eV, where ε is −2.6 + 16i across c and 3.0 + 14i along c."]}, "run_times": {"this_property": ["r²SCAN single point with independent-particle optics (6 atoms, 588 k-points, 147-point k-mesh for the optics, 98 bands, k·p interpolation between the k-points): 43 s on 4 vCPUs (AMD EPYC)."]}}